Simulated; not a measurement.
{"formula": "ZrSiS", "space_group": "P4/nmm", "property": "relaxed structure and ground state", "method": {"name": "HSEsol", "program": "dft", "in_general": "The crystal is relaxed with density functional theory in a plane-wave PAW code, using HSEsol, a hybrid of PBEsol with a quarter of exact exchange at short range, with spin. DFT starts from a learned potential's guess (PET-MAD or PET-OMat) where that lies near the starting structure, and from the starting structure too where the guess goes far. A few collinear magnetic orders are tried wherever a moment survives, and the relaxation keeps the starting symmetry unless such an order lowers it. All this is at 0 K, for perfectly ordered crystals, without zero-point energy, spin–orbit coupling, a Hubbard U or long-range dispersion forces. Here r²SCAN relaxes each crystal first and searches its magnetic orders. HSEsol then relaxes it again on a coarser k-mesh, and its energy is corrected to the usual mesh by the change that r²SCAN shows between the two. In HSE06, where we tested it, that leaves an error of about 2 meV per atom in an insulator, and up to 20 in a metal. Where both functionals give a crystal no moments and a gap of over 0.15 eV, and r²SCAN shows that the coarser mesh displaces its structure, that is corrected in the same way.", "caveats": ["HSEsol keeps HSE06's screening length, which HSE06's authors chose partly by its agreement with 13 solids' measured band gaps."]}, "values": {"volume_Å3_per_atom": 16.49, "density_g_per_cm3": 5.08, "formation_energy_eV_per_atom": -1.425, "band_gap_eV": 0.0, "magnetic_order": "none"}, "structure": {"origin_choice": 2, "cell": {"a": 3.522, "c": 7.975}, "sites": [["Zr", "2c", 0.25, 0.25, 0.2712], ["Si", "2a", 0.75, 0.25, 0], ["S", "2c", 0.25, 0.25, 0.6209]], "relaxed_in": "HSEsol", "starting_structure": "a measured one from the Crystallography Open Database", "before_relaxation": {"space_group": "P4/nmm", "origin_choice": 2, "cell": {"a": 3.55, "c": 8.07}, "sites": [["Zr", "2c", 0.25, 0.25, 0.271], ["Si", "2a", 0.75, 0.25, 0], ["S", "2c", 0.25, 0.25, 0.622]]}}, "measured": ["Measured at an unlisted temperature: a = 3.550 Å and c = 8.070 Å (Onken et al., Zeitschrift für anorganische und allgemeine Chemie 333, 267, 1964; COD 1538429). The relaxed volume is 2.7% smaller. In the measured cell, the relaxed fractional coordinates put every atom within 0.01 Å of its measured place."], "notes_on_the_results": {"notes": ["Relaxed ZrSiS: space group P4/nmm, 6 atoms in the primitive cell, 16.49 Å³ per atom, 5.08 g/cm³", "Neighbours: Zr has 5 S (4 at 2.64 and 1 at 2.79 Å), 4 Si at 2.79 Å and 4 Zr at 3.52 Å. Si has 4 Si at 2.49 Å and 4 Zr at 2.79 Å. S has 5 Zr (4 at 2.64 and 1 at 2.79 Å) [SZr₅ square pyramid].", "Formation energy: −1.425 eV per atom, from ω-Zr (space group P6/mmm; HSEsol puts this form 12 meV per atom lower than hcp Zr), Si (space group Fd-3m) and orthorhombic S₈ (space group Fddd).", "Magnetism: no moments. No lower state with moments came from a search in r²SCAN.", "r²SCAN had relaxed the crystal to 17.10 Å³ per atom.", "Band gap (HSEsol): none, as the valence and conduction bands overlap, by at least 0.50 eV."]}, "run_times": {"this_calculation": ["r²SCAN single point, 7 runs (6 atoms): from 2 s (294 k-points, light settings) to 18 s (800 k-points) on 4 vCPUs (Intel Xeon), summing to 61 s.", "r²SCAN relaxation (6 atoms, 384 k-points, 6 steps): 32 s on 4 vCPUs (Intel Xeon).", "HSEsol relaxation (6 atoms, 147 k-points, 6 steps): 2.5 min on 16 vCPUs (AMD EPYC).", "r²SCAN single point with band energies, 3 runs (6 atoms, 432 k-points): from 8 s (bands at 53 k-points) to 12 s (bands at 214 k-points) on 4 vCPUs (Intel Xeon), summing to 28 s.", "r²SCAN single point with band energies (6 atoms, 432 k-points, bands at 657 k-points): 5 s on 16 vCPUs (AMD EPYC).", "HSEsol single point with band energies (6 atoms, 144 k-points, bands at 11 k-points): 62 s on 16 vCPUs (Intel Xeon).", "Together these used 67 vCPU-minutes."]}}